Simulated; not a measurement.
{"formula": "Ba2LaBiO6", "space_group": "C2/m", "property": "surface energy and band edges", "of": {"face": "(1 1 -1)", "terminations": ["O, with 2 Ba at 0.12 Å beneath it as cut", "O, with LaBiO2 at 0.34 Å beneath it as cut"]}, "method": {"name": "r²SCAN on a slab, with HSE06 for the band edges that are marked so", "program": "dft", "known_error": "In our tests on ten faces, ionisation energies were on average 0.4 eV off in HSE06 and 0.8 in r²SCAN, and up to 1.1 and 1.7 too low (MgO), and seven faces' affinities 0.3 and 0.4 eV off on average, and up to 0.9 and 1.2; the surface energy is untested."}, "notes": ["The band edges are the crystal's own, and leave out the face's states in the gap, which either side may hold.", "The cut breaks 12.9 Ba–O (2.71 to 3.15 Å), 2.6 Bi–O (2.11 Å) and 2.6 La–O (2.36 Å) bonds per nm², besides 5.2 Ba–O (3.36 to 3.46 Å) contacts, for the two new faces together.", "The slab's two sides differ, so its energy and stress are their means, and any pair of numbers is in the order of the terminations.", "The slab is bare and stoichiometric. A learned potential (PET-OMat) chose its cut and starting positions, from which r²SCAN relaxed it, with its middle held. A reconstruction may have been missed.", "The remaining notes are on the crystal's structure and ground state.", "The gap in r²SCAN is typically 20 to 30% too narrow, by our tests."], "caution": "Some of these results are doubtful; see the notes after them.", "values": {"mean_surface_energy_J_per_m2": 0.88, "ionisation_energy_eV": [4.34, 5.2], "electron_affinity_eV": [1.71, 2.58], "ionisation_energy_hse06_eV": [4.94, 5.73], "electron_affinity_hse06_eV": [1.44, 2.24], "filled_surface_states_above_valence_top_eV": 0.36, "empty_surface_states_below_conduction_bottom_eV": 0.94, "mean_tensile_surface_stress_averaged_over_directions_N_per_m": 0.7, "outer_atoms_move_out_from_slab_middle_A": [{"O": -0.07}, {"O": -0.08}]}, "structure": {"cell": {"a": 10.715, "b": 6.205, "c": 6.27, "beta": 125.11}, "sites": [["Ba", "4i", 0.2475, 0, 0.739], ["La", "2a", 0, 0, 0], ["Bi", "2d", 0, 0.5, 0.5], ["O", "4i", 0.266, 0, 0.1887], ["O", "8j", 0.043, 0.2613, 0.3099]], "relaxed_in": "r²SCAN", "starting_structure": "a calculated one from the Materials Project", "slab": {"atoms": 50, "thickness_A": 22.1, "surface_cell": {"a": 6.19, "b": 6.25, "gamma": 90.4}}}, "ground_state": {"method": "r²SCAN", "program": "dft", "energy_above_hull_meV_per_atom": 0, "magnetic_order": "none"}, "notes_on_the_results": {"notes": ["The values leave out spin–orbit coupling, which takes the crystal's gap from 2.62 to 2.59 eV, and can move both band edges.", "Another cut of this face, which the learned potential puts about as low or lower, wasn't calculated to the end or failed a check."]}, "run_times": {"this_property": ["The learned potential PET-OMat, first guess at the structure, which DFT may not use (10 atoms): 14 s on 4 vCPUs (AMD EPYC).", "The learned potential PET-OMat, screening and relaxations of candidate slabs, 3 runs (at most 128 atoms): from 74 s (1 face) to 5.5 min (12 faces) on 16 vCPUs (Intel Xeon), summing to 8.2 min.", "r²SCAN single point, 19 runs: from 11 s (20 atoms, 54 k-points) to 8.9 min (100 atoms, 49 k-points, cell with vacuum) on 16 vCPUs (AMD EPYC), summing to 23 min.", "r²SCAN single point, 6 runs: from 7 s (10 atoms, 80 k-points) to 20 s (30 atoms, 4 k-points, cell with vacuum) on 4 vCPUs (AMD EPYC), summing to 79 s.", "r²SCAN relaxation in a fixed cell, 6 runs (cell with vacuum): from 24 s (30 atoms, 9 k-points, 6 steps) to 66 s (80 atoms, 6 k-points, 9 steps) on 16 vCPUs (AMD EPYC), summing to 4.2 min.", "r²SCAN single point with band energies, 3 runs (cell with vacuum): from 65 s (50 atoms, 16 k-points, bands at 16 k-points) to 77 s (80 atoms, 8 k-points, bands at 17 k-points) on 16 vCPUs (AMD EPYC), summing to 3.5 min.", "r²SCAN single point with band energies, 2 runs (10 atoms, bands at 1 k-point): 7 s (60 k-points) and 7 s (48 k-points) on 4 vCPUs (AMD EPYC).", "HSE06 single point with band energies (10 atoms, 60 k-points, bands at 6 k-points): 21 s on 16 vCPUs (AMD EPYC).", "HSE06 single point, 3 runs (4 k-points, cell with vacuum): from 5.3 min (30 atoms) to 90 min (60 atoms) on 16 vCPUs (AMD EPYC), summing to 1.7 h.", "Together these used 38 vCPU-hours.", "These runs were for 6 cuts of its faces together."]}}